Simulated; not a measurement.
{"formula": "Ge5Te4Se", "space_group": "I4/mmm", "property": "surface energy and work function", "of": {"face": "(1 1 10)", "terminations": ["GeTe (out of Ge5Te4Se), with Ge2TeSe (out of Ge5Te4Se) at 2.05 Å, Ge4Te3Se (out of Ge5Te4Se) at 4.10 Å and Ge5Te4Se at 6.18 Å beneath it as cut", "GeTe (out of Ge5Te4Se), with Ge3Te3 (out of Ge5Te4Se) at 2.09 Å, Ge4Te3Se (out of Ge5Te4Se) at 4.17 Å and Ge5Te4Se at 6.23 Å beneath it as cut"]}, "method": {"name": "r²SCAN+rVV10 on a slab", "program": "dft", "known_error": "In our r²SCAN tests, work functions were 0.2 eV too low on average and up to 0.7 (37 faces of 16 crystals), and five elements' mean surface energies within 21% of measurement; compounds' are untested."}, "notes": ["The surface stress is rough: in our test on one face of a metal, it went from 0.8 to 1.9 N/m with the mesh and the thickness.", "The cut isn't flat, but goes round some atoms.", "The cut breaks 14.7 Ge–Te (2.94 to 3.03 Å) and 1.6 Ge–Se (2.94 Å) bonds per nm², for the two new faces together.", "The slab's two sides differ, so its energy and stress are their means, and any pair of numbers is in the order of the terminations.", "The slab is bare and stoichiometric. A learned potential (PET-OMat) chose its cut and starting positions, from which r²SCAN+rVV10 relaxed it, with its middle held. A reconstruction may have been missed, and no other thickness was tried.", "The values leave out spin–orbit coupling."], "caution": "Some of these results are doubtful; see the notes after them.", "values": {"mean_surface_energy_J_per_m2": 0.51, "work_function_eV": null, "mean_tensile_surface_stress_averaged_over_directions_N_per_m": 0.3, "outer_atoms_move_out_from_slab_middle_A": [{"Te": -0.06, "Ge": -0.35}, {"Ge": -0.26, "Te": 0.01}]}, "structure": {"cell": {"a": 4.158, "c": 29.33}, "sites": [["Ge", "2a", 0, 0, 0], ["Ge", "4e", 0, 0, 0.2013], ["Ge", "4e", 0, 0, 0.4046], ["Te", "4e", 0, 0, 0.0994], ["Te", "4e", 0, 0, 0.3012], ["Se", "2b", 0, 0, 0.5]], "relaxed_in": "r²SCAN+rVV10", "starting_structure": "a calculated one from the Materials Project", "slab": {"atoms": 50, "thickness_A": 10.4, "surface_cell": {"a": 5.88, "b": 20.77, "gamma": 90.0}}}, "ground_state": {"method": "r²SCAN+rVV10", "program": "dft", "energy_above_hull_meV_per_atom": 70, "magnetic_order": "none"}, "notes_on_the_results": {"notes": ["The crystal has next to no gap, but the slab has one of 0.29 eV, and its Fermi level is taken at the middle of that. So its levels are unreliable, and aren't given as values.", "Another cut of this face gives 0.47 J/m², as the mean of its two sides.", "The remaining notes are on the crystal's structure and ground state.", "In r²SCAN+rVV10, a gap as narrow as this crystal's is often half the real one, or less."]}, "run_times": {"this_property": ["The learned potential PET-OMat, first guess at the structure, which DFT may not use (10 atoms): 10 s on 4 vCPUs (AMD EPYC).", "The learned potential PET-OMat, screening and relaxations of candidate slabs, 4 runs (at most 128 atoms): from 40 s (1 face) to 5.2 min (14 faces) on 16 vCPUs (AMD EPYC), summing to 9.7 min.", "r²SCAN+rVV10 relaxation in a fixed cell, 7 runs (cell with vacuum): from 93 s (50 atoms, 14 k-points, 6 steps) to 6.9 min (100 atoms, 8 k-points, 5 steps) on 16 vCPUs, summing to 21 min.", "r²SCAN+rVV10 single point, 12 runs: from 36 s (10 atoms, 1,250 k-points) to 7.1 min (100 atoms, 15 k-points, cell with vacuum) on 16 vCPUs (AMD EPYC), summing to 29 min.", "r²SCAN+rVV10 single point with band energies, 6 runs (cell with vacuum): from 2.2 min (40 atoms, 39 k-points, bands at 14 k-points) to 9.5 min (100 atoms, 15 k-points, bands at 10 k-points) on 16 vCPUs (AMD EPYC), summing to 27 min.", "Together these used 23 vCPU-hours.", "These runs were for 7 cuts of its faces together."]}}